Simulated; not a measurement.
{"series": "Oxygen vacancies in amorphous Sn–Zn oxide (Sn:Zn = 2:1)", "what_changes": "the site, named by the metals about the O that was taken out", "about": "These values are gathered from the members' own records, and the series may have further members that aren't given here. A pair of members is compared in the methods that have both. The methods disagree on it if two put it in opposite orders, each by more than any stated margin, and it's otherwise too close to tell if one is within that margin. Signs are counted likewise. A percentage is null where the mean size is within the margin. Agreement between methods doesn't show that they're right.", "quantities": [{"quantity": "the level (+2/0) from the conduction edge, in eV"}, {"quantity": "the level (+2/0) from the conduction edge once each charge has made the most downhill of its lowest few hops, if any, in eV"}, {"quantity": "the level (+2/0) from the conduction edge with both charges at the chosen site, before any settling elsewhere, in eV"}, {"quantity": "the formation energy at charge +2, in eV"}, {"quantity": "the formation energy at charge 0, in eV"}, {"quantity": "the barrier of the lowest hop found at charge +2 (the vacancy moves), in eV", "methods_and_checks": ["Plane-wave PAW DFT, in periodic amorphous cells of 52 to 72 metal atoms that a learned potential quenched and r²SCAN relaxed. r²SCAN found the structures, and the hybrids are single points there. DD-PBE0 has 1/ε∞ of exact exchange, and HISS is a double range-separated hybrid. \"HSE06, relaxed\" is no single point, but has each structure converged again in HSE06. At each charge DFT relaxed starting structures about the site, and for a full shell that stayed there a learned potential proposed more. The lowest form at the site was taken, which needn't be the lowest in the cell. Where hops were searched, it then settled, step by step, into any lower minimum that it reaches with its electrons kept, either over less than 0.2 eV or, if that minimum is no hop away, by a way no higher than its lowest hop. Values are for the settled form unless they say otherwise. A vacancy lies at that O site of the perfect film which is left over when all O are matched to those by the least movement, so it can move while trapped electrons stay on some of the same metals. An ionised one often settles at another site, and its main level then includes that move. Annealing, which wasn't done, would let an ionised one find lower sites and the glass close up further about it, and so raise its levels. Where no other start held two electrons, some moved metals or an O by 1 to 3 Å to make room for them, and how fast such a form arises is unknown. A hop moves an O or H by over 1.5 Å to another site, or changes what an H is bonded to. It keeps any trapped electrons at every minimum and saddle on its way, and in r²SCAN has a barrier back of at least 0.15 eV. Its barrier is r²SCAN's highest saddle over the start, with no zero-point energy or correction for images. Where it has several, those within 0.1 eV of that one were tested too, and some lower ones, as where its prefactor is large. Its rate adds the waiting time over any of them that lengthens the wait by a quarter or more in some method. An untested one may still be the slowest. A rate is along that one way, and counts no time in any minimum but the start. A hop's end may fall further. A single hop may be undone, so these aren't the activation energies of diffusion. A hop is a site's lowest of its sort in r²SCAN, even where the defect would sooner ionise. A site has no value where none of that sort was converged, and may have none where its search suggests a lower one, so those that have one needn't be typical. Nor has it one in a method in which the hop is shallow, with a filled level at its start or a counted saddle over the conduction edge or within 0.3 eV of it. A random sample of defects was repeated, across some tens of amorphous oxides of In or Sn with various other cations. Against the RPA at the same structures, 227 barriers differed by 14% of their mean in r²SCAN, 8% in HSE06, 7% in DD-PBE0 and 18% in HISS (root mean squares). On average r²SCAN's were 7% lower, and HISS's 7% higher. The following tests are of the same methods in amorphous In–Ga–Zn oxides, and not in this film. Converged again in cells eight times as large, in r²SCAN at the lower cutoff, 61 barriers moved by 0.10 eV (root mean square; 12% of their mean), and most where the defect rearranges the film widely. Nine more had saddles whose filled level lay over r²SCAN's conduction edge or within 0.3 eV of it, and at least four of those ionised. Even with their electrons kept at the defect, the nine fell by 25% on average (17% in HSE06 at those structures), and two by over 75%. Nothing that this method gives for defects in this film has been checked against measurements. Against six measured amorphous oxides with Sn or Mg, HSE06's gaps were on average 31% too narrow, and HISS's and DD-PBE0's 12 and 15% off (root mean squares). What follows is of the same method in oxides of In, Ga and Zn alone. We found no measured barrier or rate that is known to be this defect's, so these values are unchecked. Models of films' anneals and transistors' drift that were built on like calculations have missed their tests against measurements."], "members": [{"member": "cell 1, site 100 (Sn2Zn)", "r²SCAN": 0.4, "DD-PBE0": 0.38, "HISS": 0.4}, {"member": "cell 1, site 106 (Sn4)", "note": "Its own metals are Sn2Zn.", "r²SCAN": 0.78, "DD-PBE0": 0.83, "HISS": 0.96}, {"member": "cell 2, site 127 (Sn2Zn)", "r²SCAN": 0.57, "DD-PBE0": 0.7, "HISS": 0.84}, {"member": "cell 2, site 141 (SnZn3)", "r²SCAN": 0.58, "DD-PBE0": 0.57, "HISS": 0.64}, {"member": "cell 3, site 63 (SnZn2)", "r²SCAN": 1.12, "DD-PBE0": 1.39, "HISS": 1.85}, {"member": "cell 4, site 80 (Sn2Zn)", "r²SCAN": 1.08, "DD-PBE0": 1.39, "HISS": 1.84}, {"member": "cell 4, site 99 (Sn3)", "r²SCAN": 0.79, "DD-PBE0": 0.9, "HISS": 1.07}, {"member": "cell 5, site 134 (Sn3)", "r²SCAN": 0.23, "DD-PBE0": 0.26, "HISS": 0.29}, {"member": "cell 5, site 150 (Sn3)", "DD-PBE0": 0.19}, {"member": "cell 6, site 126 (Sn3Zn)", "note": "Its own metals are Sn2Zn.", "r²SCAN": 0.2, "DD-PBE0": 0.22, "HISS": 0.22}, {"member": "cell 6, site 85 (Sn3Zn)", "r²SCAN": 0.99, "DD-PBE0": 1.06, "HISS": 1.2}]}, {"quantity": "the barrier of the lowest hop found at charge 0 (the vacancy moves), in eV", "methods_and_checks": ["Plane-wave PAW DFT, in periodic amorphous cells of 52 to 72 metal atoms that a learned potential quenched and r²SCAN relaxed. r²SCAN found the structures, and the hybrids are single points there. DD-PBE0 has 1/ε∞ of exact exchange, and HISS is a double range-separated hybrid. \"HSE06, relaxed\" is no single point, but has each structure converged again in HSE06. At each charge DFT relaxed starting structures about the site, and for a full shell that stayed there a learned potential proposed more. The lowest form at the site was taken, which needn't be the lowest in the cell. Where hops were searched, it then settled, step by step, into any lower minimum that it reaches with its electrons kept, either over less than 0.2 eV or, if that minimum is no hop away, by a way no higher than its lowest hop. Values are for the settled form unless they say otherwise. A vacancy lies at that O site of the perfect film which is left over when all O are matched to those by the least movement, so it can move while trapped electrons stay on some of the same metals. An ionised one often settles at another site, and its main level then includes that move. Annealing, which wasn't done, would let an ionised one find lower sites and the glass close up further about it, and so raise its levels. Where no other start held two electrons, some moved metals or an O by 1 to 3 Å to make room for them, and how fast such a form arises is unknown. A hop moves an O or H by over 1.5 Å to another site, or changes what an H is bonded to. It keeps any trapped electrons at every minimum and saddle on its way, and in r²SCAN has a barrier back of at least 0.15 eV. Its barrier is r²SCAN's highest saddle over the start, with no zero-point energy or correction for images. Where it has several, those within 0.1 eV of that one were tested too, and some lower ones, as where its prefactor is large. Its rate adds the waiting time over any of them that lengthens the wait by a quarter or more in some method. An untested one may still be the slowest. A rate is along that one way, and counts no time in any minimum but the start. A hop's end may fall further. A single hop may be undone, so these aren't the activation energies of diffusion. A hop is a site's lowest of its sort in r²SCAN, even where the defect would sooner ionise. A site has no value where none of that sort was converged, and may have none where its search suggests a lower one, so those that have one needn't be typical. Nor has it one in a method in which the hop is shallow, with a filled level at its start or a counted saddle over the conduction edge or within 0.3 eV of it. A random sample of defects was repeated, across some tens of amorphous oxides of In or Sn with various other cations. Against the RPA at the same structures, 227 barriers differed by 14% of their mean in r²SCAN, 8% in HSE06, 7% in DD-PBE0 and 18% in HISS (root mean squares). On average r²SCAN's were 7% lower, and HISS's 7% higher. The following tests are of the same methods in amorphous In–Ga–Zn oxides, and not in this film. Converged again in cells eight times as large, in r²SCAN at the lower cutoff, 61 barriers moved by 0.10 eV (root mean square; 12% of their mean), and most where the defect rearranges the film widely. Nine more had saddles whose filled level lay over r²SCAN's conduction edge or within 0.3 eV of it, and at least four of those ionised. Even with their electrons kept at the defect, the nine fell by 25% on average (17% in HSE06 at those structures), and two by over 75%. Nothing that this method gives for defects in this film has been checked against measurements. Against six measured amorphous oxides with Sn or Mg, HSE06's gaps were on average 31% too narrow, and HISS's and DD-PBE0's 12 and 15% off (root mean squares). What follows is of the same method in oxides of In, Ga and Zn alone. We found no measured barrier or rate that is known to be this defect's, so these values are unchecked. Models of films' anneals and transistors' drift that were built on like calculations have missed their tests against measurements."], "members": [{"member": "cell 3, site 63 (SnZn2)", "DD-PBE0": 2.0}, {"member": "cell 4, site 99 (Sn3)", "note": "Its own metals are Sn2Zn. In r²SCAN it would probably ionise first.", "DD-PBE0": 1.79}, {"member": "cell 5, site 134 (Sn3)", "note": "In r²SCAN it would probably ionise first.", "DD-PBE0": 1.98, "HISS": 2.26}, {"member": "cell 5, site 150 (Sn3)", "note": "In r²SCAN it would probably ionise first.", "DD-PBE0": 2.54, "HISS": 2.87}, {"member": "cell 6, site 126 (Sn3Zn)", "note": "In r²SCAN it would probably ionise first.", "DD-PBE0": 3.27, "HISS": 3.67}]}]}